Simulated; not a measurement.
{"formula": "ScGa3", "space_group": "R-3m", "property": "relaxed structure and formation energy", "method": {"name": "r²SCAN", "program": "dft", "known_error": "On alloys and other crystals with few anions or none in our tests, it missed measured formation enthalpies by 0.05 eV per atom and volumes by 1.5% on average. Its competing phases and elements may have used any of our builds. Put on one zero, their energies agreed within 0.13 meV per atom in nine of ten, but about one magnetic run in fifty ended in another state."}, "notes": ["A learned potential took the relaxation's first steps, and DFT finished it. No distortion of lower symmetry was looked for, except any that an order of spins or orbitals brings, so the crystal may be unstable against one.", "The hull is built from a list of measured and predicted phases of these elements, in the same method. Most of those were relaxed by a learned potential and then loosely by DFT, which in a few left the potential's cell as it was.", "In our tests the cohesive energies of 22 transition metals missed by 0.4 eV per atom on average, and a compound carries its elements' errors in proportion.", "The states at the Fermi level are averaged over about 0.1 eV.", "A label such as Sc1 counts that element's sites, in the structure's order.", "The formation energy is relative to hcp Sc (ferromagnetic in r²SCAN, unlike the real metal; the moments lower that metal by about 40 meV per Sc atom) and α-Ga."], "values": {"formation_energy_eV_per_atom": -0.487, "energy_above_hull_meV_per_atom": 26, "cohesive_energy_eV_per_atom": 3.62, "band_gap_eV": 0.0, "states_at_fermi_level_per_eV_per_atom": 0.26, "unenhanced_sommerfeld_coefficient_mJ_per_K2_per_mol_of_atoms": 0.62, "density_g_per_cm3": 6.21, "volume_Å3_per_atom": 16.98, "magnetic_order": "none", "dimensions_of_bonding": 3, "is_polar": false, "nearest_neighbours_Å": {"Ga–Ga": 2.72, "Sc–Ga": 2.86}, "neighbours": {"Sc1": "12 Ga (6 at 2.90 and 6 at 2.94 Å) [cuboctahedron]", "Sc2": "12 Ga (3 at 2.86, 3 at 2.89 and 6 at 2.94 Å) [anticuboctahedron]", "Ga1": "8 Ga (4 at 2.79 and 4 at 2.94 Å) and 4 Sc (2 at 2.86 and 2 at 2.94 Å) [cuboctahedron]", "Ga2": "8 Ga (6 at 2.72 to 2.79 and 2 at 3.16 Å) and 4 Sc (1 at 2.89, 1 at 2.90 and 2 at 2.94 Å) [anticuboctahedron]"}, "lowest_mixture_of_other_formulas": [{"formula": "ScGa2", "space_group": "Imma", "share_of_atoms": 0.75, "formation_energy_eV_per_atom": -0.624, "structure_is_from": "the Materials Project"}, {"formula": "Ga", "share_of_atoms": 0.25}], "energy_above_that_mixture_meV_per_atom": -19}, "measured": ["Measured on ScGa3 (Pm-3m): Sommerfeld coefficient 1.76 mJ/(K² mol of atoms) (below 8 K, from the heat capacity, on a single crystal).", "Measured on ScGa3 (Pm-3m): band gap 0 eV (a metal, no gap).", "Measured on ScGa3 (Pm-3m): volume 17.17 Å³/atom (diffraction)."], "structure": {"cell": {"a": 5.882, "c": 20.402}, "sites": [["Sc", "3a", 0, 0, 0], ["Sc", "6c", 0, 0, 0.2203], ["Ga", "9e", 0.5, 0, 0], ["Ga", "18h", 0.1542, 0.8458, 0.5561]], "relaxed_in": "r²SCAN", "before_relaxation": {"source": "a guess, made by putting other elements into a known structure and scaling its cell", "space_group": "R-3m", "cell": {"a": 5.959, "c": 20.141}, "sites": [["Sc", "3a", 0, 0, 0], ["Sc", "6c", 0, 0, 0.2172], ["Ga", "9e", 0.5, 0, 0], ["Ga", "18h", 0.1445, 0.8555, 0.5564]]}}, "notes_on_the_results": {"notes": ["The crystal lies 26 meV per atom above another structure of this formula, a measured one (COD 1523115) in space group Pm-3m. That structure has a formation energy of −0.513 eV per atom and 17.0 Å³ per atom, and is listed with 4 atoms in its primitive cell. On its own mesh of k-points, that structure's gap is zero in r²SCAN.", "No moments survive from a start with parallel spins.", "Its electrons could fill whole bands, but these overlap the next by at least 1.91 eV."]}, "run_times": {"relaxation_and_ground_state": ["The learned potential PET-MAD, first guess at the structure, which DFT may not use (12 atoms): 20 s on 4 vCPUs (AMD EPYC).", "r²SCAN single point, 4 runs (12 atoms): from 12 s (196 k-points, light settings) to 28 s (500 k-points) on 4 vCPUs (Intel Xeon), summing to 80 s.", "r²SCAN relaxation (12 atoms, 196 k-points, 7 steps): 16 s on 16 vCPUs (AMD EPYC).", "r²SCAN single point with band energies (12 atoms, 245 k-points, bands at 162 k-points): 19 s on 16 vCPUs (Intel Xeon).", "Together these used 16 vCPU-minutes."]}}